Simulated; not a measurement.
{"formula": "La3Pt2Sn4", "space_group": "C2/m", "property": "Mössbauer parameters", "of": {"nucleus": "119Sn"}, "method": {"name": "r²SCAN", "program": "dft", "known_error": "In our tests its isomer shifts missed 27 measured ones by 0.12 mm/s on average, and its splittings were typically a quarter off, and too large for tin(II)."}, "notes": ["The parameters are for atoms at rest. Velocities are for the γ ray of 23.87 keV. The splitting has the sign of eQVzz, for the excited level's tabulated quadrupole moment Q of −132 mb (Stone, IAEA, INDC(NDS)-0833, 2021). A site's number counts its element's sites in the structure's order.", "The isomer shift is against CaSnO₃ or SnO₂, from the density at the nucleus by a straight line that is fitted to the measured shifts of 27 sites. How well it ranks similar crystals hasn't been tested.", "Spin–orbit coupling is left out, which can move the gradients at and beside Pt and Sn. In our tests it moved some heavy elements' by next to nothing, and Bi's in Bi₂Se₃ by over half.", "Where the asymmetry is near 1, the signs and Vzz's axis say little."], "structure": {"cell": {"a": 11.959, "b": 4.7, "c": 9, "beta": 102.78}, "sites": [["La", "2a", 0, 0, 0], ["La", "4i", 0.3431, 0, 0.3429], ["Pt", "4i", 0.4084, 0, 0.7293], ["Sn", "4i", 0.0676, 0, 0.3868], ["Sn", "4i", 0.2675, 0, 0.9143]], "relaxed_in": "r²SCAN", "starting_structure": "a guess, made by putting other elements into a known structure and scaling its cell"}, "values": {"sites": {"Sn1": {"isomer_shift_mm_per_s": 1.76, "quadrupole_splitting_mm_per_s": -1.07, "Vzz_1e21_V_per_m2": 12.0, "asymmetry": 0.66, "Vzz_axis": "at 70° to its shortest bond (to Pt)"}, "Sn2": {"isomer_shift_mm_per_s": 1.91, "quadrupole_splitting_mm_per_s": 1.35, "Vzz_1e21_V_per_m2": -14.4, "asymmetry": 0.91, "Vzz_axis": "at 44° to its shortest bond (to Pt)"}}, "mean_isomer_shift_mm_per_s": 1.84}, "ground_state": {"method": "r²SCAN", "program": "dft", "energy_above_hull_meV_per_atom": 36, "magnetic_order": "none"}, "notes_on_the_results": {"notes": ["By Löwdin's projections, Sn1's valence shell holds 1.36 s and 3.01 p electrons, of which the p orbital along the axis of Vzz holds 0.90 electrons, and the two across it 1.06 each on average; Sn2's valence shell holds 1.38 s and 2.93 p electrons, of which the p orbital along the axis of Vzz holds 1.12 electrons, and the two across it 0.91 each on average. These counts move charge from anions to cations, so they compare only between sites with like neighbours, and to about 0.03 electron. In our tests such counts followed large changes of a gradient, but not always those of about 10%. In a few test crystals an s electron was worth about +3.6 mm/s of shift, and a p electron −0.4."]}, "run_times": {"this_property": ["r²SCAN single point with electric field gradients, 2 runs (9 atoms): 20 s (784 k-points) and 41 s (1,728 k-points) on 16 vCPUs (AMD EPYC).", "r²SCAN single point (9 atoms, 432 k-points): 17 s on 16 vCPUs (AMD EPYC).", "Together these used 21 vCPU-minutes."]}}